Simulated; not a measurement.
{"formula": "AgZnPS4", "space_group": "Pna2_1", "property": "point defect", "of": {"defect": "Co on Zn's site"}, "method": {"name": "HSE06 supercell at one k-point, with the atoms held where r²SCAN left them after a search in PBEsol, and corrected for its size", "program": "VASP 6.6.1, with our DFT code for the band gap and the permittivities, and pydefect 0.10.1 for the correction", "known_error": "Twelve levels of V to Ni in five semiconductors, none an oxide or halide, lay 0.2 eV too near the valence band on average and up to 0.75."}, "notes": ["Charges from +3 to −3 were calculated, in a supercell of 56 atoms whose images lie 9.8 Å apart. There, at one mean-value k-point, away from Γ, VASP relaxed 38 defect structures with PBEsol, and then, with r²SCAN, the best at each charge that the defect held. A relaxation stops, often at its first step in the second functional, once it is predicted to gain under 4 meV more in the first or 8 meV in the second, and that gain is counted. One that runs out of steps may have up to 50 meV left. The size correction (after Kumagai and Oba) uses a static permittivity of 8.4 to 8.7 by axis.", "Where Co has a partly filled d or f shell, its levels are less sure, since its structures and spins come from semilocal functionals, and a hybrid too can misplace such a shell.", "Only the nearest neighbours are listed, so longer bonds may be left out.", "The remaining notes are on the crystal's structure and ground state.", "r²SCAN puts Cu's and Ag's filled d levels too high, so such a compound's gap is typically 0.6 to 1.1 eV too narrow, and can close."], "caution": "Some of these results are doubtful; see the notes after them.", "structure": {"cell": {"a": 12.589, "b": 7.609, "c": 6.117}, "sites": [["Ag", "4a", 0.0731, 0.2195, 0], ["Zn", "4a", 0.1589, 0.4846, 0.4966], ["P", "4a", 0.0952, 0.7314, 0.9945], ["S", "4a", 0.0624, 0.2326, 0.4133], ["S", "4a", 0.113, 0.7482, 0.3295], ["S", "4a", 0.168, 0.9465, 0.8549], ["S", "4a", 0.1696, 0.5099, 0.881]], "relaxed_in": "r²SCAN", "starting_structure": "a measured one from the Crystallography Open Database"}, "values": {"host_band_gap_eV": 3.4, "stable_charges": [0, -1], "further_charges_may_be_stable": true, "transition_levels": [{"charges": "0/-1", "above_valence_band_eV": 2.41, "below_conduction_band_eV": 0.98}]}, "ground_state": {"method": "r²SCAN", "program": "our DFT code", "energy_above_hull_meV_per_atom": 0, "magnetic_order": "none"}, "notes_on_the_results": {"notes": ["VASP then ran HSE06 on six of the defect's structures and on the perfect cell, with the atoms held. Those are the states that were stable in r²SCAN or might become so, with any other spin that lay lowest in PBEsol but that neither of the two could hold, and the hybrid hasn't tested any other charge. The valence-band top is the perfect cell's highest level, moved by r²SCAN's step from its k-point to the true top, and the gap of 3.4 eV is HSE06's by our DFT code.", "The study in r²SCAN has these doubts. At a charge of −2, but for the move of the conduction-band bottom to HSE06's, electrons are bound hardly more deeply than in the perfect crystal, if at all, and may lie on the host. So that charge isn't counted. At a charge of −3, but for the move of the conduction-band bottom to HSE06's, electrons are bound hardly more deeply than in the perfect crystal, if at all, and may lie on the host. So that charge isn't counted. Whether a charge more negative than −1 is stable isn't known, since that turns on an energy that this method can't give. The hybrid ran only on its structures, so a level beside a charge of −2 and −3 isn't settled here either.", "As the Fermi level rises through the gap, the defect's charge goes from 0 to −1. (0/−1) lies 2.41 eV above the valence-band top and 0.98 eV below the conduction-band bottom. No positive state was found to be stable in the gap (though the crossing (+1/0) lies only 0.26 eV inside the valence band).", "Counting from the valence-band top, the study from r²SCAN's energies, in the same gap, has (+1/0) at 0.29 eV; (0/−1) at 2.11 eV; (−1/−2) at 3.24 eV; (−2/−3) at 3.33 eV. Not all of that study's levels are settled.", "At a charge of 0, with three unpaired electrons and 92% of the atoms' spin on one Co, it has 4 S at 2.26 to 2.32 Å, where Zn had 4 S at 2.32 to 2.36 Å. At a charge of −1, with two unpaired electrons and 96% of the atoms' spin on one Co, it has 4 S at 2.24 to 2.30 Å, where Zn had 4 S at 2.32 to 2.36 Å.", "In HSE06 some of the charge is in a band at a charge of +3, so that state is left out.", "HSE06 often makes so wide a gap too narrow, by a few tenths of an eV or, in the widest, by over 2 eV, so levels may lie further from one edge or both than is given, and one just inside the true gap may be missed."]}, "run_times": {"this_property": ["Our DFT code, r²SCAN single point (28 atoms, 18 k-points): 26 s on 4 vCPUs (AMD EPYC).", "Our DFT code, HSE06 single point with band energies (28 atoms, 18 k-points, bands at 5 k-points): 3.5 min on 32 vCPUs (AMD EPYC).", "Our DFT code, r²SCAN single point with band energies (28 atoms, 32 k-points, bands at 4 k-points): 37 s on 4 vCPUs (AMD EPYC).", "Our DFT code, r²SCAN DFPT Γ-point phonons, permittivity and Born charges with their ground state (28 atoms, 36 k-points, further k-points of its own for the field's response): 5.1 min on 16 vCPUs (AMD EPYC).", "pydefect, finite-size charge corrections, 50 runs: 2 to 3 s each on 4 vCPUs, summing to 1.8 min.", "Its runs, timed or not, include those on the perfect crystal, and the semilocal search for the defect's structures."]}}